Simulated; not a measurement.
{"step": "CH2NH2* → CHNH2* + H*", "face": "ε-TaN(10-11)", "about": "Part of a network of reactions for the thermal atomic layer deposition of TaN on itself. The slab was cut from the crystal at rev-vdW-DF2's lattice (a = 5.210, c = 2.913 Å), and is 9.2 Å thick, with its lowest 58% of atoms held and N outermost. In rev-vdW-DF2 it had the lowest surface energy of 12 endings with the film's own formula, of 4 low-index faces that aren't polar, each in its smallest cell. In rev-vdW-DF2's tests of this slab with Cl, CO and an adatom, a finer k-mesh than the energies' moved an energy of adsorption by up to 0.02 eV (0.7%), a wider cell (where the site was the same) by 0.006 eV (0.3%), and more held layers by 0.03 eV (1.1%), where the percentages are of those energies' mean size. Vibrations are taken on a rigid slab, so by the reduced mass the stretch of a bond to one of its N, other than H's, can be a quarter or more too low. The film is taken to be this form of the crystal, though it may grow in another, or be amorphous.", "method": "Plane-wave PAW DFT in our DFT code. rev-vdW-DF2 made the structures and vibrations, from starts that learned potentials proposed, and r²SCAN+rVV10, optB88-vdW and RPBE are single points on those structures. optB88-vdW is close kin to rev-vdW-DF2, so their agreement shows little, and RPBE has no dispersion, so it binds large fragments too weakly. A star marks what is adsorbed. Each fragment is alone in its cell on a clean face, where a film that grows is crowded and rough. Energies are electronic, with no zero-point energy unless they say so. The slab is Ta48N48, with its lowest 56 atoms held, in a cell of 1.12 nm² by 25 Å, with a dipole correction. Its k-mesh is 2×2 shifted for structures and 3×3 shifted for energies, which are extrapolated from a Gaussian smearing of 0.2 eV. Each energy had a search for lower electronic states. rev-vdW-DF2's also tested for a magnet, and the other methods have spin only where it found one. Wavenumbers are with the slab held still, so by the reduced mass the stretch of a bond to one of its atoms is too low, by up to about half where that atom is much the lighter. Reactants and products are each at their lowest found, and apart, from runs that aren't among those timed here. Atoms count as bonded within 1.22 times the sum of their covalent radii plus 0.1 Å, and hollows of different stacking aren't told apart.", "search": "The learned potential PET-MAD began 18 scans and 40 guesses with the bonds half made, and refined the lowest, which it also tried at 24 other places. Another learned potential climbed from 32 copies of the lowest tops. DFT tried 2 of the lowest paths, and a lower one may exist. Moves between sites and conformers are taken to be faster than the step. One calculator jumped between all these structures, which is the likely cause of any warning on its trajectory's energy.", "known_errors": ["Against 15 barriers of small molecules on Ru, Rh, Ir and NiAl, derived from measurements (three are those of functionals that match molecular beams, one of them RPBE), the mean absolute error was 0.41 eV (46% of the mean size) in rev-vdW-DF2, 0.50 (55%) in r²SCAN+rVV10, 0.35 (39%) in optB88-vdW and 0.16 (18%) in RPBE. On average rev-vdW-DF2 put the 7 from the gas 0.56 eV (77%) too low, the 5 splittings on the surface 0.29 eV (31%) too low and the 3 recombinations 0.28 eV (22%) too high. In rev-vdW-DF2, 29 differences between them of over 0.2 eV (0.87 on average) were 58% off, and 86% had the right sign. So rev-vdW-DF2 missed our pass mark (0.2 eV and 25%, with differences under 50% off and 85% right in sign). RPBE met it. Trends between faces are barely tested. No measured case had a halogen, a precursor or a large ligand, or was on Mo or a silicide.", "A random 162 steps were searched again on PET-MAD alone, about three times as hard and from another seed. In rev-vdW-DF2 its top was over 0.1 eV lower (about 14% of a typical barrier) in 24, and that much higher in 11. Only 10 of the lower ones were converged saddles that lead to the products, and those were at most 0.5 eV lower.", "As a test of the program alone, VASP made r²SCAN+rVV10 single points on the same structures for 1099 steps of smaller fragments without spin. Its barriers differed from our DFT code's by a mean 0.004 eV (0.6% of their mean size), and by at most 0.03."], "outcome": "The top is a saddle that was converged on DFT's forces, with a negative curvature along its mode. DFT relaxations from its two sides gave the structures before and after it. Those could stop at 0.05 eV/Å, so either may be a shelf and no true minimum.", "top_above_the_reactants_eV": {"rev-vdW-DF2": 0.79, "r²SCAN+rVV10": 0.85, "optB88-vdW": 0.81, "RPBE": 0.84, "range": "0.06 eV, 7% of their mean size (0.06 eV without RPBE)"}, "reaction_energy_eV": {"rev-vdW-DF2": -0.55, "r²SCAN+rVV10": -0.56, "optB88-vdW": -0.56, "RPBE": -0.51, "range": "0.05 eV, 9% of their mean size (0.01 eV without RPBE)", "signs": "agree"}, "rates": {"about": "By transition-state theory, at kT/h over the highest in free energy of the top and the two sides, with no tunnelling, diffusion or count of equivalent paths. Where two fragments meet, a constant is per site, and is to be multiplied by both coverages. The adsorbate's atoms vibrate harmonically on a rigid slab, with imaginary modes and those under 50 cm⁻¹ raised to that, which understates the entropy of what is loosely bound.", "°C": [200, 300, 400], "forward": {"rev-vdW-DF2_zero_point_change_to_the_top_eV": -0.14, "rev-vdW-DF2_prefactor_over_the_top_at_300_°C_per_s": "3.3e+12", "log10_rate_constant_per_s": {"rev-vdW-DF2": [5.6, 6.8, 7.7], "r²SCAN+rVV10": [4.9, 6.3, 7.2], "optB88-vdW": [5.4, 6.7, 7.6], "RPBE": [5.1, 6.4, 7.4], "range": [0.7, 0.5, 0.5], "range_without_RPBE": [0.7, 0.5, 0.5]}}, "backward": {"rev-vdW-DF2_zero_point_change_to_the_top_eV": -0.02, "rev-vdW-DF2_prefactor_over_the_top_at_300_°C_per_s": "6.6e+12", "log10_rate_constant_per_s": {"rev-vdW-DF2": [-1.3, 1.2, 3.0], "r²SCAN+rVV10": [-2.1, 0.6, 2.4], "optB88-vdW": [-1.6, 0.9, 2.7], "RPBE": [-1.4, 1.1, 2.9], "range": [0.8, 0.6, 0.6], "range_without_RPBE": [0.8, 0.6, 0.6]}}}, "in_rev-vdW-DF2": {"apart": {"CH2NH2*": "C to 2 Ta; N to 1 Ta", "CHNH2*": "C to 2 Ta; N to 1 Ta", "H*": "H to 2 Ta"}, "along_the_path": {"before": {"eV_against_the_top_on_the_structures_mesh": -0.51, "parting_C1–H2_Å": 1.1, "bonded": "C to 2 Ta; N to 1 Ta"}, "top": {"eV_against_the_top_on_the_structures_mesh": 0.0, "parting_C1–H2_Å": 1.51, "bonded": "C to 2 Ta; H to 2 Ta; N to 1 Ta"}, "after": {"eV_against_the_top_on_the_structures_mesh": -0.52, "parting_C1–H2_Å": 2.4, "bonded": "C to 2 Ta; H to 2 Ta; N to 1 Ta"}}, "at_the_top": {"bonds_to_the_slab_Å": {"C1–Ta(s)": [2.31, 2.36], "H2–Ta(s)": [1.91, 2.14], "N4–Ta(s)": [2.27]}, "own_bonds_Å": {"C1–H3": 1.1, "C1–N4": 1.45, "N4–H5": 1.03, "N4–H6": 1.02}, "bader_charge_e": -0.7, "bader_charges_e": {"C1": -0.18, "H2": -0.26, "H3": 0.04, "N4": -1.09, "H5": 0.41, "H6": 0.38}, "work_function_eV": {"clean": 4.28, "with_it": 3.63}, "d_band_centre_of_the_bonded_atoms_when_clean_eV": 0.94, "largest_move_of_a_slab_atom_Å": 0.17, "wavenumbers_cm-1": "955i 172 201 343 375 459 685 809 852 1012 1027 1104 1238 1546 1567 2993 3299 3418", "structure_Å": "C1 0.00 0.00 1.00; H2 1.40 0.04 0.44; H3 0.40 -0.69 1.75; N4 -0.20 1.34 1.52; H5 -1.17 1.67 1.44; H6 0.21 1.56 2.44; Ta(s) -1.21 -0.91 -0.75; Ta(s) 0.87 1.64 -0.46; Ta(s) 2.24 -0.95 -1.27"}}, "run_times": ["a search for a fragment's poses with the learned potential PET-MAD (102 atoms): 158 s on 16 vCPUs (AMD EPYC).", "a search for a step's saddles with the learned potential PET-MAD (102 atoms): 1,088 s on 16 vCPUs (Intel Xeon).", "rev-vdW-DF2 search for a saddle and its ends in our DFT code, with the learned potential PET-MAD choosing the steps (102 atoms): 882 s on 16 vCPUs (Intel Xeon).", "rev-vdW-DF2 relaxation of a slab in our DFT code (96 atoms): 72 s on 16 vCPUs (AMD EPYC).", "rev-vdW-DF2 single point on a slab in our DFT code, with a search for lower electronic states, 3 runs (96 to 102 atoms): 51 to 1,056 s each on 16 vCPUs (Intel Xeon).", "r²SCAN+rVV10 single point on a slab in our DFT code, with a search for lower electronic states, 2 runs (96 to 102 atoms): 501 to 514 s each on 16 vCPUs (Intel Xeon).", "optB88-vdW single point on a slab in our DFT code, with a search for lower electronic states, 2 runs (96 to 102 atoms): 78 to 145 s each on 16 vCPUs (AMD EPYC, Intel Xeon).", "RPBE single point on a slab in our DFT code, with a search for lower electronic states, 2 runs (96 to 102 atoms): 123 to 153 s each on 16 vCPUs (AMD EPYC, Intel Xeon).", "searches for saddles and their ends with a learned potential, and not DFT (102 atoms): 27 s on one shared H100.", "rev-vdW-DF2 force constants of an adsorbate by finite differences in our DFT code (102 atoms): 1,118 s on 16 vCPUs (AMD EPYC)."]}